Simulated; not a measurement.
{"material": "ScPt on diamond(110)", "family": "contacts to diamond", "design": {"semiconductor": "diamond", "face": "(110)", "contact": "ScPt", "termination": null}, "name": "ScPt on diamond(110)", "semiconductor": "diamond", "semiconductor_face": "(110)", "contact": "ScPt", "contact_structure": "relaxed from COD 1523662", "contact_space_group": "Pm-3m", "spin": "none, so any magnetic order is left out", "terminating_element": null, "segregated_element": null, "method": "Periodic cells of alternating semiconductor and contact, each with two interfaces and its own orientation of the contact, which takes the strain. The learned potential PET-MAD chose each cell's endings and arrangement. Our DFT code then relaxed all but the semiconductor's middle in r²SCAN (PAW, 480 eV). A barrier joins r²SCAN's Fermi level to the bulk's HSE06 band edges through the electrostatic potential in that middle, with spin–orbit coupling in the valence edge. It and the interface energy are means of the cell's two interfaces. The interface energy is against the bulk semiconductor and the strained contact, whose strain energy is the learned potential's, at the chemical potentials given, which are in the middle of any range that is left free, and against the pure element for any added atoms. That with no reservoir has each cell at the potentials that favour it least, of those that the two crystals allow. A relaxation has settled once its forces are under 0.12 eV/Å and the next step promises under 0.03 eV, or once they are under 0.35 eV/Å and two steps have gained under 0.03 eV.", "check_against_measurements": {"summary": "This method failed its comparison with measurements on such contacts. Against published hole barriers of 38 contacts on bare or terminated diamond, it was 0.62 eV off (root mean square), and 0.31 eV too high on average. The difference between two contacts or terminations was 0.66 eV off, which ties with the 0.67 eV of predicting none. Compounds and interface energies are unchecked. That comparison came before terminated faces were made to keep their order, and a rerun of most of those cases was no better. The calculated gap is 5.30 eV, against a measured 5.47 (as quoted by Baumann and Nemanich, Journal of Applied Physics 83, 2072, 1998). So these values are this method's, and aren't known to be a real contact's.", "properties": {}}, "notes": ["with one cell, the barrier is that of the arrangement found, and another search could give a different one", "every interface is clean and at 0 K; the search lets the outer 3 to 4 Å of each crystal mix, which for a reactive metal can take up most or all of the contact, as that may be only 11 Å thick", "the search is short and can miss the lowest arrangement, and the barriers have no image lowering or band bending", "the k-mesh is shifted to leave out the zone's centre, so states at a band's very edge aren't sampled; a negative barrier means that the Fermi level lies in the band, and its size is rough", "VASP supplied the band edges' small steps from the k-mesh to the true extrema, and the spin–orbit shift"], "electron_barrier_eV": 4.35, "hole_barrier_eV": 0.94, "hse06_band_gap_eV": 5.3, "interface_energy_J_per_m2": 3.45, "interface_energy_with_no_reservoir_J_per_m2": 4.44, "values_are": "means over the cells", "cells_without_a_result": 0, "barrier_standard_error_eV": 0.14, "barrier_standard_error_is": "from the 0.14 eV by which such a contact's cells usually scatter", "chemical_potentials_against_the_elements_eV": {"C": 0.0, "Sc": -1.32, "Pt": -1.32}, "cells": [{"contact_face": "(100)", "contact_strains_percent": [2.8, -3.0], "area_angstrom2": 53.8, "formula": "C144Pt20Sc25", "electron_barrier_eV": 4.35, "hole_barrier_eV": 0.94, "interface_energy_J_per_m2": 3.45, "k_mesh": [4, 4, 1], "largest_force_eV_per_angstrom": 0.216, "relaxation_settled": true, "thickest_mixed_layer_angstrom": 0.0, "contact_atoms": 45, "contact_atoms_over_3.6_angstrom_from_the_semiconductors": 35, "structure_from_the_learned_potential": {"lattice_angstrom": [[0.0, 7.121, 0.0], [-7.553, 0.0, 0.0], [3.255, -3.225, 30.701]], "species": ["Sc", "Sc", "Sc", "Sc", "Sc", "Pt", "Pt", "Pt", "Pt", "Pt", "Sc", "Sc", "Sc", "Sc", "Sc", "C", "C", "C", "C", "C", "C", "C", "C", "C", "C", "C", "C", "C", "C", "C", "C", "C", "C", "C", "C", "C", "C", "C", "C", "C", "C", "C", "C", "C", "C", "C", "C", "C", "C", "C", "C", "C", "C", "C", "C", "C", "C", "C", "C", "C", "C", "C", "C", "C", "C", "C", "C", "C", "C", "C", "C", "C", "C", "C", "C", "C", "C", "C", "C", "C", "C", "C", "C", "C", "C", "C", "C", "C", "C", "C", "C", "C", "C", "C", "C", "C", "C", "C", "C", "C", "C", "C", "C", "C", "C", "C", "C", "C", "C", "C", "C", "C", "C", "C", "C", "C", "C", "C", "C", "C", "C", "C", "C", "C", "C", "C", "C", "C", "C", "C", "C", "C", "C", "C", "C", "C", "C", "C", "C", "C", "C", "C", "C", "C", "C", "C", "C", "C", "C", "C", "C", "C", "C", "C", "C", "C", "C", "C", "C", "Sc", "Sc", "Sc", "Sc", "Sc", "Pt", "Pt", "Pt", "Pt", "Pt", "Sc", "Sc", "Sc", "Sc", "Sc", "Pt", "Pt", "Pt", "Pt", "Pt", "Sc", "Sc", "Sc", "Sc", "Sc", "Pt", "Pt", "Pt", "Pt", "Pt"], "cartesian_positions_angstrom": [[-3.585, 3.344, -12.093], [-5.119, 6.169, -12.071], [-6.664, 1.824, -12.06], [-2.116, 0.466, -12.081], [-0.558, 4.73, -12.061], [-5.806, 3.963, -10.612], [-1.41, 2.643, -10.53], [-2.765, 5.462, -10.512], [-4.338, 1.183, -10.534], [-7.584, 6.863, -10.39], [-5.107, 6.08, -8.864], [-6.636, 1.888, -8.829], [-0.342, 4.608, -8.683], [-3.698, 3.426, -8.656], [-2.193, 0.616, -8.592], [-3.812, 5.378, -6.968], [-5.021, 2.596, -6.957], [-7.532, 2.667, -6.936], [-6.324, 5.414, -6.935], [-2.492, 2.609, -6.941], [-1.213, 1.799, -6.943], [-2.549, 6.218, -6.921], [-1.283, 5.419, -6.903], [-3.752, 1.803, -6.902], [-6.266, 1.789, -6.822], [-5.057, 6.234, -6.822], [-0.018, 6.162, -6.804], [-3.774, 4.438, -5.702], [-5.028, 3.579, -5.706], [-6.294, 4.428, -5.696], [-2.507, 3.573, -5.692], [0.0, 3.576, -5.688], [-3.78, 0.879, -5.671], [-2.53, 0.017, -5.674], [-1.247, 0.887, -5.676], [-1.262, 4.442, -5.667], [0.006, 0.036, -5.666], [-5.038, 0.017, -5.64], [-6.289, 0.889, -5.636], [-2.518, 2.674, -4.415], [-5.036, 2.68, -4.42], [-3.775, 1.79, -4.409], [-3.778, 5.34, -4.415], [-6.294, 5.334, -4.417], [-0.002, 2.674, -4.408], [-2.517, 6.232, -4.409], [-1.261, 1.782, -4.411], [-7.552, 6.227, -4.402], [-1.259, 5.34, -4.403], [-5.037, 6.23, -4.394], [-6.294, 1.787, -4.387], [0.0, 0.0, -3.147], [-1.259, 4.451, -3.147], [0.0, 3.561, -3.147], [-1.259, 0.89, -3.147], [-5.036, 0.0, -3.147], [-6.294, 4.451, -3.147], [-5.036, 3.561, -3.147], [-6.294, 0.89, -3.147], [-2.518, 0.0, -3.147], [-3.777, 4.451, -3.147], [-2.518, 3.561, -3.147], [-3.777, 0.89, -3.147], [-6.294, 1.78, -1.888], [0.0, 6.231, -1.888], [-6.294, 5.341, -1.888], [0.0, 2.67, -1.888], [-3.777, 1.78, -1.888], [-5.036, 6.231, -1.888], [-3.777, 5.341, -1.888], [-5.036, 2.67, -1.888], [-1.259, 1.78, -1.888], [-2.518, 6.231, -1.888], [-1.259, 5.341, -1.888], [-2.518, 2.67, -1.888], [-5.036, 3.561, -0.629], [-6.294, 0.89, -0.629], [-5.036, 0.0, -0.629], [-6.294, 4.451, -0.629], [-2.518, 3.561, -0.629], [-3.777, 0.89, -0.629], [-2.518, 0.0, -0.629], [-3.777, 4.451, -0.629], [0.0, 3.561, -0.629], [-1.259, 0.89, -0.629], [0.0, 0.0, -0.629], [-1.259, 4.451, -0.629], [-3.777, 5.341, 0.629], [-5.036, 2.67, 0.629], [-3.777, 1.78, 0.629], [-5.036, 6.231, 0.629], [-1.259, 5.341, 0.629], [-2.518, 2.67, 0.629], [-1.259, 1.78, 0.629], [-2.518, 6.231, 0.629], [-6.294, 5.341, 0.629], [-7.553, 2.67, 0.629], [-6.294, 1.78, 0.629], [-7.553, 6.231, 0.629], [-2.518, 0.0, 1.888], [-3.777, 4.451, 1.888], [-2.518, 3.561, 1.888], [-3.777, 0.89, 1.888], [0.0, 0.0, 1.888], [-1.259, 4.451, 1.888], [0.0, 3.561, 1.888], [-1.259, 0.89, 1.888], [-5.036, 0.0, 1.888], [-6.294, 4.451, 1.888], [-5.036, 3.561, 1.888], [-6.294, 0.89, 1.888], [-1.259, 1.78, 3.147], [-2.518, 6.231, 3.147], [-1.259, 5.341, 3.147], [-2.518, 2.67, 3.147], [-6.294, 1.78, 3.147], [-7.553, 6.231, 3.147], [-6.294, 5.341, 3.147], [-7.553, 2.67, 3.147], [-3.777, 1.78, 3.147], [-5.036, 6.231, 3.147], [-3.777, 5.341, 3.147], [-5.036, 2.67, 3.147], [-6.286, 4.45, 4.392], [-7.56, -0.003, 4.392], [-3.786, 4.455, 4.412], [-2.531, 3.56, 4.403], [-1.262, 4.434, 4.398], [-7.544, 3.556, 4.416], [-6.304, 0.892, 4.417], [-5.036, 0.013, 4.406], [-5.035, 3.55, 4.422], [-1.259, 0.896, 4.408], [-2.512, -0.005, 4.416], [-3.769, 0.886, 4.406], [-7.552, 6.221, 5.642], [-6.298, 5.352, 5.643], [-3.797, 5.354, 5.679], [-2.514, 6.222, 5.682], [-5.043, 6.22, 5.667], [-1.26, 5.368, 5.664], [-2.528, 2.653, 5.663], [-1.264, 1.791, 5.692], [-0.007, 2.648, 5.693], [-5.041, 2.644, 5.708], [-3.772, 1.78, 5.69], [-6.3, 1.789, 5.704], [-6.321, 4.444, 6.824], [-7.528, 0.008, 6.824], [-1.286, 4.38, 6.808], [-5.014, 0.018, 6.902], [-2.548, 3.626, 6.898], [-3.812, 4.426, 6.923], [-2.473, 0.016, 6.946], [-0.038, 3.629, 6.936], [-3.753, 0.825, 6.942], [-1.24, 0.883, 6.94], [-6.283, 0.814, 6.957], [-5.076, 3.589, 6.968], [-3.467, 5.944, 8.595], [-4.968, 1.626, 8.663], [-1.614, 2.81, 8.681], [-0.371, 0.072, 8.828], [-6.371, 4.273, 8.867], [-1.285, 5.048, 10.416], [-5.624, 6.502, 10.535], [-4.035, 3.663, 10.519], [-2.676, 0.843, 10.532], [-7.101, 2.16, 10.613], [-3.391, 5.792, 12.075], [-1.838, 2.924, 12.077], [-0.387, 0.022, 12.072], [-4.867, 1.541, 12.084], [-6.398, 4.368, 12.074], [-5.651, 6.514, 13.737], [-4.129, 3.668, 13.755], [-2.609, 0.794, 13.768], [-1.111, 5.042, 13.756], [-7.143, 2.193, 13.719], [-6.4, 4.36, 15.339], [-4.877, 1.51, 15.35], [-3.38, 5.777, 15.358], [-1.859, 2.923, 15.362], [-0.355, 0.079, 15.349], [-5.629, 6.494, 16.948], [-4.122, 3.623, 16.964], [-2.621, 0.768, 16.988], [-1.128, 5.085, 16.976], [-7.138, 2.242, 16.922]]}, "structure_relaxed_in_r2scan": {"lattice_angstrom": [[0.0, 7.121, 0.0], [-7.553, 0.0, 0.0], [3.238, -3.216, 30.595]], "species": ["Sc", "Sc", "Sc", "Sc", "Sc", "Pt", "Pt", "Pt", "Pt", "Pt", "Sc", "Sc", "Sc", "Sc", "Sc", "C", "C", "C", "C", "C", "C", "C", "C", "C", "C", "C", "C", "C", "C", "C", "C", "C", "C", "C", "C", "C", "C", "C", "C", "C", "C", "C", "C", "C", "C", "C", "C", "C", "C", "C", "C", "C", "C", "C", "C", "C", "C", "C", "C", "C", "C", "C", "C", "C", "C", "C", "C", "C", "C", "C", "C", "C", "C", "C", "C", "C", "C", "C", "C", "C", "C", "C", "C", "C", "C", "C", "C", "C", "C", "C", "C", "C", "C", "C", "C", "C", "C", "C", "C", "C", "C", "C", "C", "C", "C", "C", "C", "C", "C", "C", "C", "C", "C", "C", "C", "C", "C", "C", "C", "C", "C", "C", "C", "C", "C", "C", "C", "C", "C", "C", "C", "C", "C", "C", "C", "C", "C", "C", "C", "C", "C", "C", "C", "C", "C", "C", "C", "C", "C", "C", "C", "C", "C", "C", "C", "C", "C", "C", "C", "Sc", "Sc", "Sc", "Sc", "Sc", "Pt", "Pt", "Pt", "Pt", "Pt", "Sc", "Sc", "Sc", "Sc", "Sc", "Pt", "Pt", "Pt", "Pt", "Pt", "Sc", "Sc", "Sc", "Sc", "Sc", "Pt", "Pt", "Pt", "Pt", "Pt"], "cartesian_positions_angstrom": [[-3.516, 3.347, -12.048], [-5.02, 6.186, -12.053], [-6.565, 1.856, -12.047], [-2.025, 0.463, -12.043], [-0.477, 4.708, -12.033], [-5.741, 4.012, -10.598], [-1.331, 2.623, -10.532], [-2.668, 5.442, -10.515], [-4.223, 1.181, -10.495], [-7.412, 6.85, -10.448], [-5.053, 6.147, -8.886], [-6.52, 1.872, -8.876], [-0.246, 4.529, -8.614], [-3.654, 3.514, -8.594], [-2.046, 0.545, -8.64], [-3.814, 5.395, -6.956], [-5.01, 2.582, -6.932], [-7.525, 2.634, -6.948], [-6.329, 5.425, -6.926], [-2.489, 2.561, -6.937], [-1.216, 1.776, -6.894], [-2.557, 6.239, -6.889], [-1.289, 5.452, -6.914], [-3.753, 1.814, -6.813], [-6.263, 1.784, -6.807], [-5.063, 6.222, -6.795], [-0.023, 6.18, -6.778], [-3.785, 4.445, -5.705], [-5.032, 3.571, -5.704], [-6.292, 4.431, -5.7], [-2.52, 3.576, -5.706], [0.008, 3.566, -5.701], [-3.778, 0.859, -5.654], [-2.528, 0.008, -5.657], [-1.253, 0.884, -5.659], [-1.262, 4.429, -5.703], [-0.001, 0.036, -5.655], [-5.041, 0.008, -5.631], [-6.291, 0.883, -5.634], [-2.516, 2.672, -4.418], [-5.036, 2.673, -4.412], [-3.776, 1.792, -4.405], [-3.774, 5.338, -4.411], [-6.299, 5.334, -4.414], [-0.002, 2.677, -4.41], [-2.516, 6.226, -4.406], [-1.258, 1.786, -4.407], [-7.559, 6.218, -4.402], [-1.263, 5.333, -4.417], [-5.037, 6.219, -4.388], [-6.296, 1.788, -4.392], [0.0, 0.0, -3.147], [-1.259, 4.451, -3.147], [0.0, 3.561, -3.147], [-1.259, 0.89, -3.147], [-5.036, 0.0, -3.147], [-6.294, 4.451, -3.147], [-5.036, 3.561, -3.147], [-6.294, 0.89, -3.147], [-2.518, 0.0, -3.147], [-3.777, 4.451, -3.147], [-2.518, 3.561, -3.147], [-3.777, 0.89, -3.147], [-6.294, 1.78, -1.888], [0.0, 6.231, -1.888], [-6.294, 5.341, -1.888], [0.0, 2.67, -1.888], [-3.777, 1.78, -1.888], [-5.036, 6.231, -1.888], [-3.777, 5.341, -1.888], [-5.036, 2.67, -1.888], [-1.259, 1.78, -1.888], [-2.518, 6.231, -1.888], [-1.259, 5.341, -1.888], [-2.518, 2.67, -1.888], [-5.036, 3.561, -0.629], [-6.294, 0.89, -0.629], [-5.036, 0.0, -0.629], [-6.294, 4.451, -0.629], [-2.518, 3.561, -0.629], [-3.777, 0.89, -0.629], [-2.518, 0.0, -0.629], [-3.777, 4.451, -0.629], [0.0, 3.561, -0.629], [-1.259, 0.89, -0.629], [0.0, 0.0, -0.629], [-1.259, 4.451, -0.629], [-3.777, 5.341, 0.629], [-5.036, 2.67, 0.629], [-3.777, 1.78, 0.629], [-5.036, 6.231, 0.629], [-1.259, 5.341, 0.629], [-2.518, 2.67, 0.629], [-1.259, 1.78, 0.629], [-2.518, 6.231, 0.629], [-6.294, 5.341, 0.629], [-7.553, 2.67, 0.629], [-6.294, 1.78, 0.629], [-7.553, 6.231, 0.629], [-2.518, 0.0, 1.888], [-3.777, 4.451, 1.888], [-2.518, 3.561, 1.888], [-3.777, 0.89, 1.888], [0.0, 0.0, 1.888], [-1.259, 4.451, 1.888], [0.0, 3.561, 1.888], [-1.259, 0.89, 1.888], [-5.036, 0.0, 1.888], [-6.294, 4.451, 1.888], [-5.036, 3.561, 1.888], [-6.294, 0.89, 1.888], [-1.259, 1.78, 3.147], [-2.518, 6.231, 3.147], [-1.259, 5.341, 3.147], [-2.518, 2.67, 3.147], [-6.294, 1.78, 3.147], [-7.553, 6.231, 3.147], [-6.294, 5.341, 3.147], [-7.553, 2.67, 3.147], [-3.777, 1.78, 3.147], [-5.036, 6.231, 3.147], [-3.777, 5.341, 3.147], [-5.036, 2.67, 3.147], [-6.287, 4.444, 4.391], [-7.556, 0.007, 4.392], [-3.777, 4.446, 4.406], [-2.522, 3.556, 4.415], [-1.26, 4.435, 4.4], [-7.549, 3.558, 4.412], [-6.295, 0.893, 4.413], [-5.034, 0.013, 4.404], [-5.031, 3.552, 4.414], [-1.26, 0.896, 4.409], [-2.517, 0.006, 4.407], [-3.774, 0.894, 4.42], [-7.55, 6.225, 5.634], [-6.299, 5.352, 5.634], [-3.784, 5.352, 5.656], [-2.508, 6.226, 5.659], [-5.036, 6.201, 5.653], [-1.258, 5.376, 5.652], [-2.516, 2.652, 5.702], [-1.25, 1.784, 5.7], [0.001, 2.653, 5.698], [-5.042, 2.66, 5.708], [-3.772, 1.799, 5.709], [-6.293, 1.794, 5.703], [-6.32, 4.442, 6.796], [-7.518, 0.005, 6.807], [-1.281, 4.401, 6.778], [-5.011, 0.035, 6.812], [-2.548, 3.674, 6.913], [-3.816, 4.46, 6.887], [-2.476, -0.004, 6.896], [-0.034, 3.645, 6.925], [-3.748, 0.784, 6.939], [-1.231, 0.854, 6.946], [-6.267, 0.803, 6.932], [-5.073, 3.615, 6.957], [-3.311, 5.881, 8.642], [-4.926, 1.723, 8.601], [-1.512, 2.74, 8.61], [-0.254, 0.078, 8.874], [-6.326, 4.361, 8.888], [-1.136, 5.05, 10.446], [-5.51, 6.515, 10.497], [-3.936, 3.653, 10.501], [-2.608, 0.831, 10.541], [-7.023, 2.221, 10.596], [-3.31, 5.79, 12.04], [-1.757, 2.916, 12.04], [-0.298, 0.06, 12.048], [-4.797, 1.558, 12.047], [-6.305, 4.395, 12.051], [-5.571, 6.523, 13.683], [-4.046, 3.667, 13.744], [-2.556, 0.804, 13.734], [-1.053, 5.067, 13.691], [-7.06, 2.224, 13.692], [-6.329, 4.374, 15.287], [-4.808, 1.521, 15.305], [-3.313, 5.792, 15.307], [-1.786, 2.944, 15.302], [-0.288, 0.095, 15.286], [-5.59, 6.505, 16.862], [-4.068, 3.644, 16.925], [-2.536, 0.8, 16.894], [-1.046, 5.093, 16.896], [-7.068, 2.243, 16.849]]}}], "notes_on_the_results": {"notes": ["the search could add or remove atoms at the chemical potentials given, as if from a reservoir, and the interface energy includes what that gained; had the two crystals been their only source, with pure elements left over, the same cells would give 4.44 J/m², or less if those elements reacted in turn"]}, "run_times": ["structure search with the learned potential PET-MAD, 2 runs (96 to 189 atoms): 705 to 1,837 s each on 16 vCPUs (AMD EPYC).", "r²SCAN relaxation in our DFT code (189 atoms): 379 s on 16 vCPUs (AMD EPYC).", "r²SCAN single point in our DFT code (189 atoms): 584 s on 16 vCPUs (Intel Xeon)."]}